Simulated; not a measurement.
{"formula": "ZnO", "space_group": "F-43m", "property": "surface energy and band edges", "of": {"face": "(1 1 0)", "termination": "ZnO, with ZnO at 1.61 Å beneath it as cut"}, "method": {"name": "r²SCAN on a slab, with HSE06 for the band edges that are marked so", "program": "dft", "known_error": "In our tests on ten faces, ionisation energies were on average 0.4 eV off in HSE06 and 0.8 in r²SCAN, and up to 1.1 and 1.7 too low (MgO), and seven faces' affinities 0.3 and 0.4 eV off on average, and up to 0.9 and 1.2; the surface energy is untested."}, "notes": ["The cut breaks 13.6 Zn–O (1.97 Å) bonds per nm², for the two new faces together.", "The slab is bare and stoichiometric. A learned potential (PET-OMat) chose its cut and starting positions, from which r²SCAN relaxed it, with its middle held. A reconstruction may have been missed.", "The remaining notes are on the crystal's structure and ground state.", "A real form can lie above another if it is made at high pressure or temperature. DFT can also misrank two forms, as r²SCAN puts rutile above anatase, and hcp Co above bcc.", "The gap of an oxide of Zn, Cd, In or tetravalent Sn in r²SCAN is often half the real one."], "caution": "The crystal's structure or ground state is in some doubt; see the notes after the results.", "structure": {"cell": {"a": 4.553}, "sites": [["Zn", "4a", 0, 0, 0], ["O", "4c", 0.25, 0.25, 0.25]], "relaxed_in": "r²SCAN", "starting_structure": "a calculated one from the Materials Project", "slab": {"atoms": 28, "thickness_A": 22.5, "surface_cell": {"a": 3.22, "b": 4.55, "gamma": 90.0}}}, "values": {"surface_energy_J_per_m2": 1.15, "ionisation_energy_eV": 6.12, "electron_affinity_eV": 5.0, "ionisation_energy_hse06_eV": 6.96, "electron_affinity_hse06_eV": 4.55, "gap_at_face_eV": 1.13, "tensile_surface_stress_averaged_over_directions_N_per_m": -0.9, "outer_atoms_move_out_from_slab_middle_A": {"Zn": -0.23, "O": 0.0}}, "measured": ["Measured on ZnO (P63mc): electron affinity 4.4 eV.", "Measured on ZnO (P63mc): electron affinity 4.3 eV (n-type).", "Measured on ZnO (P63mc): electron affinity 4.2 eV (approximate).", "Measured on ZnO (P63mc): ionisation energy 7.82 eV (photoemission threshold).", "Measured on ZnO (P63mc): ionisation energy 8 eV (approximate).", "Measured on ZnO (P63mc): ionisation energy 7.92 eV."], "ground_state": {"method": "r²SCAN", "program": "dft", "energy_above_hull_meV_per_atom": 9, "magnetic_order": "none"}, "notes_on_the_results": {"notes": ["The remaining notes are on the crystal's structure and ground state.", "The crystal lies 9 meV per atom above another structure of this formula, a measured one (COD 2300450) in space group P6_3mc."]}, "run_times": {"this_property": ["The learned potential PET-OMat, first guess at the structure, which DFT may not use (2 atoms): 12 s on 4 vCPUs (AMD EPYC).", "The learned potential PET-OMat, screening and relaxations of candidate slabs, 4 runs (at most 128 atoms): from 22 s (1 face) to 1.7 min (7 faces) on 16 vCPUs, summing to 3.8 min.", "r²SCAN relaxation in a fixed cell (20 atoms, 20 k-points, cell with vacuum, 4 steps): 18 s on 4 vCPUs (AMD EPYC).", "r²SCAN relaxation in a fixed cell, 3 runs (cell with vacuum): from 13 s (28 atoms, 16 k-points, 4 steps) to 16 s (40 atoms, 16 k-points, 2 steps) on 16 vCPUs (AMD EPYC), summing to 44 s.", "r²SCAN single point, 10 runs: from 5 s (2 atoms, 483 k-points) to 34 s (28 atoms, 35 k-points, cell with vacuum) on 4 vCPUs (AMD EPYC), summing to 2.5 min.", "r²SCAN single point, 6 runs: from 11 s (2 atoms, 8,568 k-points) to 1.7 min (40 atoms, 136 k-points, cell with vacuum) on 16 vCPUs (AMD EPYC), summing to 3.6 min.", "r²SCAN single point with band energies, 2 runs (cell with vacuum): 27 s (28 atoms, 35 k-points, bands at 37 k-points) and 28 s (40 atoms, 25 k-points, bands at 28 k-points) on 16 vCPUs (AMD EPYC).", "r²SCAN single point with band energies, 2 runs (2 atoms, bands at 1 k-point): 4 s (9×9×9 k-mesh) and 4 s (7×7×7 k-mesh) on 4 vCPUs (AMD EPYC).", "HSE06 single point (2 atoms, 9×9×9 k-mesh): 5 s on 16 vCPUs (AMD EPYC).", "HSE06 single point, 2 runs (cell with vacuum): 55 s (20 atoms, 12 k-points) and 92 s (28 atoms, 9 k-points) on 16 vCPUs (AMD EPYC).", "Together these used 3.3 vCPU-hours.", "These runs were for 4 cuts of its faces together."]}}